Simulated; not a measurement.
{"formula": "SrCaSi", "space_group": "P4/nmm", "property": "refractive index and optical absorption", "method": {"name": "r²SCAN by independent particles, moved to HSE06's gap, without excitons, local fields, phonons or spin–orbit coupling", "program": "dft", "known_error": "In our tests on 54 crystals with direct gaps over 1.2 eV, it missed the refractive index measured below the gap by 3% on average, while Abbe numbers were about a quarter too high, and absorption near the edge was often only half the measured."}, "values": {"refractive_index_at_long_wavelengths": 3.4, "electronic_permittivity": 11.5, "refractive_index_at_589_nm": 4.34, "refractive_index_at_589_nm_by_polarisation": {"across c": 3.99, "along c": 4.97}, "birefringence_at_long_wavelengths": 0.25, "birefringence_at_589_nm": 0.983, "abbe_number": null, "onset_of_direct_absorption_at_1_per_μm_eV": 1.11, "onset_above_band_gap_eV": 0.25, "onset_of_direct_absorption_at_10_per_μm_eV": 1.49, "direct_absorption_at_589_nm_per_μm": 31, "efficiency_of_an_ideal_solar_cell_0.5_μm_thick_by_direct_absorption_percent": 22.7}, "structure": {"origin_choice": 2, "cell": {"a": 4.928, "c": 7.738}, "sites": [["Sr", "2c", 0.25, 0.25, 0.3659], ["Ca", "2a", 0.75, 0.25, 0], ["Si", "2c", 0.25, 0.25, 0.772]], "relaxed_in": "r²SCAN", "starting_structure": "a calculated one from the Alexandria database"}, "ground_state": {"method": "r²SCAN", "program": "dft", "energy_above_hull_meV_per_atom": 52, "magnetic_order": "none"}, "notes_on_the_results": {"notes": ["Every transition is moved up by 0.28 eV, which makes the least direct gap 1.09 eV, as in HSE06. The band gap in HSE06 is 0.86 eV, and without phonons nothing is absorbed between the two.", "The transition across r²SCAN's least direct gap, at Γ, is allowed: its Kane energy 2|p|²/m is 2.82 eV, as a mean over polarisations (4.2 across c and 0.00 along c). That is summed over the 2 transitions within about 0.03 eV of the lowest.", "Some polarisation reaches 1 per μm at 1.10 eV, and at 1.35 eV all of them do, a spread of 0.25 eV. By axis, it is first reached at 1.10 eV across c and 1.35 eV along c.", "Up to 8 eV, the mean ε₂, smoothed by 0.1 eV, has peaks of 17 at 2.4 eV and 3.7 at 6.9 eV.", "Light of 589 nm lies above the direct gap, so the index there is the real part of a complex one, which we haven't tested and which can change fast with the wavelength. The mean index doesn't rise from 656 nm to 486, where it is 4.24 and 3.48, so it has no Abbe number.", "Sunlight (AM1.5G) offers 52.2 mA/cm² above the band gap of 0.86 eV, of which a film 500 nm thick on a mirror, with no reflection at its front, absorbs 43.5 by direct transitions. With only the radiative loss of a perfect absorber with that gap, a film's efficiency would be 22.7%.", "The onsets share the error of HSE06's gap. In our tests on 27 semiconductors to which it gave under 1 eV, HSE06 missed the measured gap by 0.2 eV on average.", "The remaining notes are on the crystal's structure and ground state.", "The crystal lies 52 meV per atom above another structure of this formula, a measured one (COD 1528697) in space group Pnma.", "At its size, the gap in r²SCAN is typically 20 to 40% too narrow, by our tests, and can be under half the real one."]}, "run_times": {"this_property": ["HSE06 single point with band energies (6 atoms, 72 k-points, bands at 3 k-points): 13 s on 16 vCPUs (AMD EPYC).", "r²SCAN single point with independent-particle optics (6 atoms, 245 k-points, 78 bands, k·p interpolation between the k-points): 30 s on 4 vCPUs (AMD EPYC).", "r²SCAN single point with independent-particle optics (6 atoms, 245 k-points, 1 k-point for the optics, 31 empty bands): 10 s on 4 vCPUs (AMD EPYC).", "Together these used 6.1 vCPU-minutes."]}}